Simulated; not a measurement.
{"formula": "Li2CrCl4", "space_group": "C2/m", "property": "magnetic ground state among collinear orders", "method": {"name": "r²SCAN+U (U = 1 eV on Cr)", "program": "dft", "known_error": "On oxides and halides with a U in our tests, it told rightly whether a magnet has a net moment or is an antiferromagnet in 158 of 184, missed measured ordered moments by 0.3 μB on average, and gave an order to 10 of 11 that really have none. Its competing phases and elements may have used one too. Put on one zero, their energies agreed within 0.13 meV per atom in nine of ten, but about one magnetic run in fifty ended in another state."}, "notes": ["The moments are spins alone, and a site's is that within a sphere whose radius is about 0.4 of its atom's shortest bond.", "A label such as Cl2 counts that element's sites, in the structure's order.", "In our tests on five chlorides and bromides, the gap in r²SCAN with a U was up to 1.5 eV too narrow."], "caution": "Some of these results are doubtful; see the notes after them.", "structure": {"cell": {"a": 7.393, "b": 10.086, "c": 3.727, "beta": 93.33}, "sites": [["Li", "4e", 0.25, 0.25, 0], ["Cr", "2c", 0, 0, 0.5], ["Cl", "4h", 0, 0.2396, 0.5], ["Cl", "4i", 0.2427, 0, 0.9558]], "relaxed_in": "r²SCAN+U (U = 1 eV on Cr)", "starting_structure": "a calculated one from the Materials Project"}, "values": {"magnetic_order": "antiferromagnetic", "kind_of_order_is_decided_in_this_method": true, "net_moment_μB_per_formula_unit": 0.0, "site_moments_μB": {"Cr": [3.45, -3.45], "Cl2": [0.03, -0.03]}, "list_of_orders": [{"order": "the ground state's order (spins opposed in all of the Cr–Cr pairs at 3.74 Å, all at 6.25 Å and none at 7.17 Å)", "energy_meV_per_magnetic_atom": -7.5}, {"order": "spins opposed in all of the Cr–Cr pairs at 3.74 Å, none at 6.25 Å and all at 7.17 Å", "energy_meV_per_magnetic_atom": -7.5}, {"order": "spins opposed in all of the Cr–Cr pairs at 3.74 Å, half at 6.25 Å and half at 7.17 Å", "energy_meV_per_magnetic_atom": -7.4}, {"order": "spins opposed in half of the Cr–Cr pairs at 3.74 Å, half at 6.25 Å and all at 7.17 Å", "energy_meV_per_magnetic_atom": -3.7}, {"order": "parallel spins", "energy_meV_per_magnetic_atom": 0}]}, "ground_state": {"method": "r²SCAN+U", "program": "dft", "energy_above_hull_meV_per_atom": 7}, "notes_on_the_results": {"notes": ["By their coarse meshes of k-points, the list's energies can be several meV off.", "The crystal lies 7 meV per atom above another structure of this formula, one from the Materials Project in space group C2/c.", "Spins are opposed in all of the Cr–Cr pairs at 3.73 Å.", "This is the lowest state found from eight collinear starts. The list's distances and energies, per Cr, are from rougher runs with fewer k-points, on the structure relaxed from parallel spins. With the two compared states relaxed and with the full k-points, this state lies 7.9 meV per Cr below parallel spins. The list leaves out further states, from −2.8 up.", "The electrons with a U may settle in several states, and this is the lowest that a search found in this cell."]}}